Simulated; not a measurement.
{"formula": "HgCl2", "space_group": "Pnma", "property": "relaxed structure and formation energy", "method": {"name": "r²SCAN+rVV10", "program": "dft", "known_error": "On crystals of molecules or chains in our tests, it missed measured formation enthalpies by 0.07 eV per atom and volumes by 3% on average. Its competing phases and elements may have used any of our builds. Put on one zero, their energies agreed within 0.13 meV per atom in nine of ten, but about one magnetic run in fifty ended in another state."}, "notes": ["The values with spin–orbit coupling rest on a further run, with no atom moved. All the others leave it out.", "The hull is built from a list of measured and predicted phases of these elements, in the same method. Most of those were relaxed by a learned potential and then loosely by DFT, which in a few left the potential's cell as it was.", "The cohesive energy is relative to free atoms, and not to free molecules.", "A label such as Cl1 counts that element's sites, in the structure's order.", "The formation energy is relative to solid Hg and Cl₂ molecules.", "In a crystal of molecules, the gap in r²SCAN+rVV10 was typically 35 to 45% narrower than by G₀W₀ in our tests."], "structure": {"cell": {"a": 12.642, "b": 5.863, "c": 4.27}, "sites": [["Hg", "4c", 0.1249, 0.25, 0.0463], ["Cl", "4c", 0.2675, 0.25, 0.3831], ["Cl", "4c", 0.4833, 0.25, 0.7941]], "relaxed_in": "r²SCAN+rVV10", "before_relaxation": {"source": "a measured one from the Crystallography Open Database", "space_group": "Pnma", "cell": {"a": 12.735, "b": 5.963, "c": 4.325}, "sites": [["Hg", "4c", 0.126, 0.25, 0.05], ["Cl", "4c", 0.255, 0.25, 0.406], ["Cl", "4c", 0.496, 0.25, 0.806]]}}, "values": {"formation_energy_eV_per_atom": -0.845, "energy_above_hull_meV_per_atom": 0, "cohesive_energy_eV_per_atom": 1.97, "band_gap_eV": 3.16, "gap_is_direct": true, "least_direct_gap_eV": 3.16, "density_g_per_cm3": 5.7, "volume_Å3_per_atom": 26.37, "magnetic_order": "none", "formation_energy_with_spin_orbit_eV_per_atom": -0.841, "band_gap_with_spin_orbit_eV": 3.16, "least_direct_gap_with_spin_orbit_eV": 3.16, "dimensions_of_bonding": 0, "is_polar": false, "nearest_neighbours_Å": {"Hg–Cl": 2.31}, "neighbours": {"Hg": "2 Cl at 2.31 Å (180° apart) [6 more Cl at 3.31 to 3.40 Å]", "Cl1": "1 Hg at 2.31 Å", "Cl2": "1 Hg at 2.31 Å"}, "lowest_mixture_of_other_formulas": [{"formula": "Hg3Cl5", "space_group": "P-1", "share_of_atoms": 0.533, "formation_energy_eV_per_atom": -0.797, "structure_is_from": "Alexandria"}, {"formula": "Hg2Cl5", "space_group": "C2/c", "share_of_atoms": 0.467, "formation_energy_eV_per_atom": -0.685, "structure_is_from": "Alexandria"}], "energy_above_that_mixture_meV_per_atom": -100}, "measured": ["Measured at an unlisted temperature: a = 12.735 Å, b = 5.963 Å and c = 4.325 Å (Wyckoff, Crystal Structures, volume 1, 1963; COD 9009212). The relaxed volume is 3.6% smaller. In the measured cell, the relaxed fractional coordinates put every atom within 0.19 Å of its measured place. One Hg atom's 2 nearest Cl in the measured crystal lie at a mean of 2.26 Å, and in the relaxed one the same atoms lie at a mean of 2.31 Å. Either the calculation or the measurement may be at fault, since published coordinates are often much less sure than the cell.", "The measured enthalpy of formation is −0.77 eV per atom, at 298 K, taken here to be of the form with space group Pnma (quoted by Stevanović et al., Physical Review B, 2012). Measured enthalpies take mercury as liquid, and the calculation as solid.", "The measured melting point is 550 K (quoted by Taylor et al., Journal of Molecular Structure, 2011).", "The measured span of the chemical-shift tensor of its Hg atoms is 3636 ppm, by static and magic-angle-spinning NMR, on a polycrystal (Taylor et al., Journal of Molecular Structure, 2009).", "A measured enthalpy of formation is usually for about 298 K, and from the elements in their standard states. It includes zero-point motion and the heat that the compound and its elements take up from 0 K, which a calculated formation energy leaves out.", "Measured: band gap 4.4 eV.", "Measured: cohesive energy 529 kJ/mol (298 K).", "Measured: cohesive energy 1.84 eV per atom (heats of formation).", "Measured: density 5600 kg/m³.", "Measured: density 5.44 g/cm³ (293 to 298 K).", "Measured: density 5.44 g/cm³.", "Measured: formation enthalpy -224.3 kJ/mol (orthorhombic).", "Measured: formation enthalpy -230.1 kJ/mol, or -0.7949 eV/atom (orthorhombic, 298 K).", "Measured: optical gap 4.45 eV (300 K, optical absorption edge).", "Measured: volume 27.37 Å³/atom (diffraction)."], "notes_on_the_results": {"notes": ["DFT reaches this structure both by itself and after a learned potential has taken the relaxation's first steps. No distortion of lower symmetry was looked for, except any that an order of spins or orbitals brings, so the crystal may be unstable against one.", "The strongest bonds, judged by their lengths, form separate HgCl₂ groups, and the shortest contact between those is Cl–Cl at 3.24 Å.", "Another structure of this formula, one built by analogy with a form of HgBr₂, in space group Cmc2_1, lies 5 meV per atom above the crystal, which counts as a tie, and its volume is about 4% larger.", "No moments survive from a start with parallel spins.", "The band gap is direct, at Γ."]}, "run_times": {"relaxation_and_ground_state": ["r²SCAN+rVV10 single point, 3 runs (12 atoms): from 7 s (24 k-points) to 12 s (36 k-points, spin-polarised) on 4 vCPUs (AMD EPYC), summing to 31 s.", "r²SCAN+rVV10 relaxation, 2 runs (12 atoms, 24 k-points): 17 s (6 steps) and 28 s (9 steps) on 4 vCPUs (AMD EPYC).", "r²SCAN+rVV10 relaxation (12 atoms, 150 k-points, 2 steps): 7 s on 16 vCPUs (AMD EPYC).", "r²SCAN+rVV10 single point with band energies (12 atoms, 32 k-points, bands at 72 k-points): 5 s on 16 vCPUs (AMD EPYC).", "r²SCAN+rVV10 single point with band energies (12 atoms, 32 k-points, bands at 4 k-points): 9 s on 4 vCPUs (AMD EPYC).", "r²SCAN+rVV10+SOC single point with band energies (12 atoms, 24 k-points, bands at 13 k-points): 9 s on 16 vCPUs (AMD EPYC).", "Together these used 11 vCPU-minutes."]}}